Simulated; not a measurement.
{"material": "amorphous SiO₂/largely crystalline HfO₂ with an oxide layer of 50% Ge and 50% Tl", "family": "dipole layers between amorphous silica and largely crystalline hafnia", "design": {"dopant": "Tl", "codopant": "Ge", "share": 50}, "added_cations_1e14_per_cm2": {"Ge": 3.63, "Tl": 3.63}, "method": "Learned potentials made this structure. NEP89 quenched the two films, and PET-MAD relaxed them, and then, with every mass set to 25 u, melted the middle of the stack at 5000 K, held it at 3200 K for 4.5 ps, cooled it to 1400 K in 9 ps and then to 100 K, and relaxed it. r²SCAN at 500 eV (PAW, Γ point, dipole correction) then relaxed it for up to 12 steps, towards 0.12 eV/Å. Atoms tagged 0 stayed where the potentials put them, and those tagged 2 moved as one body. The undoped stacks' and crystalline oxides' values were calculated beforehand in the DFT code, with the same PAW files. A threshold shift is the vacuum step of a blank, which is the same stack with a layer of HfO₂, less this stack's.", "check_against_measurements": "This method missed its check: for six elements, differences between mean shifts were 0.32 V off, where 0.25 was allowed and predicting no change gives 0.44. That supports a large change's direction, and not its size. The other quantities are unchecked. No measured shift was compared for Ge. No measured shift was compared for Tl.", "limits": "There is no silicon channel, gate metal or fixed charge, and the layer was put at the interface by hand. The potentials have no explicit long-range electrostatics. PET-MAD's energies favour large dipoles more than r²SCAN's do, so it probably exaggerates differences between layers. The slab's free faces can set its gap. The melt's height is fixed by an assumed volume for each oxide, which the added thickness mostly repeats.", "note": "This is one small glass. Its step scatters from glass to glass by 0.6 to 1.2 V, depending on the layer, so only the mean of many is a prediction. A state's shares are as the DFT code divides it among the atoms, and another division would give other shares.", "zero_of_the_shifts": "The blank only adds HfO₂ to HfO₂, which should shift nothing, yet its vacuum step lies 0.26 ± 0.05 V from that of the stack with no layer, for an unknown cause. So the zero of these shifts is unsure by about that much, and those from the blank were mostly more negative than the measured ones.", "threshold_shift_of_all_cells_V": {"mean": -0.809, "standard_error": 0.084, "cells": 128, "mean_from_the_stack_with_no_layer": -0.544}, "r2SCAN": {"vacuum_step_hafnia_less_silica_eV": 0.363, "slab_gap_eV": 2.506, "highest_filled_state_shares": {"O": 0.96, "Si": 0.0, "Hf": 0.04, "Ge": 0.0, "Tl": 0.0}, "lowest_empty_state_shares": {"O": 0.51, "Si": 0.1, "Hf": 0.01, "Ge": 0.36, "Tl": 0.03}, "threshold_shift_V": -1.361, "largest_force_left_eV_per_angstrom": 0.111, "dopants": {"Ge": {"effective_coordination_number": 3.91, "oxygen_bond_angstrom": 1.753, "share_of_its_oxygens_on_Si": 0.38, "share_of_its_oxygens_on_Hf": 0.62}, "Tl": {"effective_coordination_number": 6.3, "oxygen_bond_angstrom": 2.859, "share_of_its_oxygens_on_Si": 0.59, "share_of_its_oxygens_on_Hf": 0.63}}, "Si_O_Si_bridges": 40, "oxygens_on_one_Si": 16, "O_O_bonds": 0}, "structure_from_the_learned_potentials": {"cell_angstrom": [10.5, 10.5, 29.0], "elements": "O O Si Si Si Si O Si O O O Si O O O O O O O O Si Si Si Si O O O O O O O Si O O O O O O Si O Si O O O Si Si Si Si O O Si Si Si O O O Si O O O O O O Si Si Si O O O O O O Hf O O O Hf O Hf O O Hf Hf O Hf O O O O Hf O Hf Hf O O O O O O O O O O O O O O O O Hf O O Hf Hf O Hf O O O O Hf Hf Hf O Hf Hf Hf Hf O O O O O O Hf O O O O Hf Hf O O Hf O Ge O Tl O Tl Ge Tl Ge O O Ge O O O O Tl O", "tags": "010000111110011101010010010000100010011011011011111011111011000100110000112111222221222122211122112221212111111212222112121212211211222112112121111111111111111111", "positions_angstrom": [[1.488, 1.186, 6.838], [3.995, 1.487, 9.94], [5.208, 3.607, 6.182], [2.001, 6.512, 8.403], [0.108, 1.765, 7.532], [2.524, 10.424, 6.612], [0.015, 2.98, 11.577], [7.315, 0.437, 11.503], [4.942, 3.654, 11.622], [6.837, 4.46, 9.939], [4.316, 6.573, 15.724], [10.142, 4.735, 7.832], [2.964, 9.984, 8.131], [9.817, 8.876, 10.299], [4.185, 9.35, 10.122], [7.898, 0.035, 12.974], [0.076, 7.246, 5.038], [1.9, 8.876, 11.534], [6.92, 10.474, 6.05], [8.526, 9.128, 15.138], [5.449, 0.636, 6.384], [6.545, 5.991, 6.324], [7.82, 6.32, 13.064], [3.738, 6.014, 6.047], [5.057, 3.62, 7.798], [4.388, 5.272, 9.659], [7.717, 6.801, 5.568], [5.443, 2.107, 5.705], [2.614, 6.814, 5.214], [1.752, 9.341, 5.68], [2.336, 7.238, 9.756], [5.653, 4.68, 8.862], [9.348, 0.839, 7.023], [1.266, 7.563, 7.407], [10.172, 9.084, 12.953], [9.539, 5.99, 7.012], [3.376, 6.123, 7.632], [7.89, 7.905, 12.888], [8.091, 5.525, 10.038], [9.103, 8.836, 6.153], [2.746, 0.625, 18.36], [0.057, 1.788, 9.148], [10.342, 3.314, 7.052], [8.435, 1.443, 10.822], [4.689, 3.391, 16.651], [9.23, 7.217, 5.968], [4.442, 2.074, 11.422], [8.643, 9.189, 13.557], [3.264, 3.402, 15.916], [9.21, 4.715, 9.189], [10.066, 1.711, 10.698], [4.172, 0.146, 9.009], [3.194, 8.186, 10.743], [8.229, 5.575, 11.675], [8.0, 7.123, 9.655], [0.41, 0.488, 11.34], [0.341, 9.392, 11.495], [7.96, 9.428, 8.248], [3.155, 1.981, 12.39], [7.238, 9.568, 10.645], [6.523, 4.466, 5.756], [3.907, 4.44, 5.619], [3.986, 0.092, 5.864], [8.279, 8.731, 9.693], [1.427, 7.761, 5.79], [8.323, 10.082, 6.821], [5.322, 1.926, 16.972], [4.052, 7.072, 11.643], [5.176, 6.732, 5.857], [1.083, 5.178, 8.443], [6.45, 5.825, 7.974], [5.37, 0.556, 8.004], [7.77, 3.026, 20.158], [2.63, 4.981, 20.255], [7.534, 4.206, 22.139], [1.103, 2.122, 14.428], [7.506, 8.932, 20.013], [9.087, 10.068, 20.299], [7.535, 7.987, 23.518], [0.54, 6.741, 21.937], [4.035, 4.212, 22.149], [5.785, 5.323, 22.423], [4.033, 7.99, 23.524], [1.434, 0.149, 19.194], [5.785, 0.079, 22.431], [0.535, 4.211, 22.149], [9.284, 1.441, 23.911], [5.377, 7.181, 18.502], [2.284, 1.446, 23.918], [4.034, 2.742, 23.542], [5.785, 1.443, 23.909], [0.768, 7.989, 17.318], [9.854, 4.145, 18.45], [10.051, 4.274, 16.297], [2.285, 9.138, 23.955], [2.284, 3.891, 23.962], [8.792, 4.912, 20.122], [3.531, 1.84, 19.131], [9.281, 3.887, 23.96], [0.537, 9.465, 22.139], [4.027, 1.493, 21.955], [2.229, 1.112, 16.906], [2.283, 6.696, 23.902], [4.664, 4.278, 18.051], [7.533, 1.489, 21.953], [7.032, 9.708, 18.19], [5.917, 10.13, 20.364], [5.83, 2.389, 20.021], [5.862, 4.934, 20.292], [6.803, 5.79, 18.695], [0.072, 7.036, 15.756], [4.023, 6.741, 21.938], [5.776, 0.833, 18.687], [0.536, 7.988, 23.523], [5.787, 9.134, 23.95], [2.285, 0.084, 22.436], [7.535, 9.461, 22.132], [9.879, 9.388, 17.648], [2.323, 8.735, 16.374], [4.033, 9.466, 22.139], [1.352, 2.804, 16.264], [0.534, 2.742, 23.543], [4.2, 8.114, 17.203], [9.286, 6.691, 23.89], [9.974, 0.66, 18.791], [9.285, 5.322, 22.422], [2.284, 5.328, 22.427], [4.226, 3.594, 19.92], [2.56, 7.033, 18.153], [5.788, 3.888, 23.961], [10.257, 2.11, 17.41], [3.991, 10.038, 18.175], [5.783, 6.694, 23.889], [0.536, 1.493, 21.956], [7.534, 2.74, 23.539], [9.728, 2.57, 19.807], [7.787, 4.018, 18.116], [9.283, 9.132, 23.948], [6.32, 5.929, 13.624], [1.532, 3.223, 12.839], [9.286, 0.078, 22.432], [8.019, 7.395, 18.75], [7.533, 6.735, 21.935], [7.574, 8.429, 16.767], [5.772, 8.794, 16.119], [3.982, 5.232, 11.328], [5.771, 4.109, 15.612], [7.934, 2.166, 16.179], [8.793, 5.649, 14.149], [7.288, 3.253, 13.053], [10.253, 5.471, 15.069], [2.437, 7.21, 14.044], [5.841, 5.852, 15.362], [1.029, 4.825, 14.096], [2.46, 4.797, 11.916], [1.885, 5.578, 18.808], [1.529, 4.013, 18.063], [0.219, 6.17, 18.554], [7.765, 1.448, 18.736], [5.867, 1.204, 11.708], [3.327, 0.27, 14.79], [7.118, 6.375, 16.484]]}, "structure_after_r2SCAN": {"cell_angstrom": [10.5, 10.5, 29.0], "elements": "O O Si Si Si Si O Si O O O Si O O O O O O O O Si Si Si Si O O O O O O O Si O O O O O O Si O Si O O O Si Si Si Si O O Si Si Si O O O Si O O O O O O Si Si Si O O O O O O Hf O O O Hf O Hf O O Hf Hf O Hf O O O O Hf O Hf Hf O O O O O O O O O O O O O O O O Hf O O Hf Hf O Hf O O O O Hf Hf Hf O Hf Hf Hf Hf O O O O O O Hf O O O O Hf Hf O O Hf O Ge O Tl O Tl Ge Tl Ge O O Ge O O O O Tl O", "tags": "010000111110011101010010010000100010011011011011111011111011000100110000112111222221222122211122112221212111111212222112121212211211222112112121111111111111111111", "positions_angstrom": [[1.488, 1.186, 6.838], [4.054, 1.465, 9.97], [5.208, 3.607, 6.182], [2.001, 6.512, 8.403], [0.108, 1.765, 7.532], [2.524, 10.424, 6.612], [0.126, 2.891, 11.634], [7.403, 0.354, 11.544], [5.034, 3.622, 11.614], [6.842, 4.479, 9.934], [4.548, 6.234, 15.726], [10.142, 4.735, 7.832], [2.964, 9.984, 8.131], [9.892, 8.848, 10.246], [4.213, 9.319, 10.09], [7.924, -0.11, 13.02], [0.076, 7.246, 5.038], [1.974, 8.802, 11.543], [6.92, 10.474, 6.05], [8.728, 8.994, 15.155], [5.449, 0.636, 6.384], [6.545, 5.991, 6.324], [8.043, 6.147, 13.086], [3.738, 6.014, 6.047], [5.057, 3.62, 7.798], [4.368, 5.212, 9.652], [7.717, 6.801, 5.568], [5.443, 2.107, 5.705], [2.614, 6.814, 5.214], [1.752, 9.341, 5.68], [2.365, 7.211, 9.755], [5.653, 4.68, 8.862], [9.348, 0.839, 7.023], [1.266, 7.563, 7.407], [10.242, 9.049, 12.9], [9.539, 5.99, 7.012], [3.376, 6.123, 7.632], [8.04, 7.739, 12.95], [8.13, 5.493, 10.042], [9.103, 8.836, 6.153], [3.102, 0.28, 18.322], [0.074, 1.793, 9.146], [10.342, 3.314, 7.052], [8.554, 1.337, 10.887], [5.068, 3.02, 16.644], [9.23, 7.217, 5.968], [4.558, 2.041, 11.445], [8.748, 9.068, 13.572], [3.637, 2.996, 15.913], [9.21, 4.666, 9.165], [10.169, 1.654, 10.718], [4.172, 0.146, 9.009], [3.259, 8.135, 10.738], [8.379, 5.478, 11.647], [8.058, 7.091, 9.649], [0.562, 0.425, 11.261], [0.428, 9.339, 11.458], [7.96, 9.428, 8.248], [3.313, 1.908, 12.454], [7.31, 9.499, 10.667], [6.523, 4.466, 5.756], [3.907, 4.44, 5.619], [3.986, 0.092, 5.864], [8.337, 8.7, 9.681], [1.427, 7.761, 5.79], [8.323, 10.082, 6.821], [5.709, 1.55, 16.935], [4.135, 7.016, 11.606], [5.176, 6.732, 5.857], [1.083, 5.178, 8.443], [6.45, 5.825, 7.974], [5.37, 0.556, 8.004], [8.135, 2.662, 20.179], [2.993, 4.562, 20.239], [7.93, 3.756, 22.142], [1.248, 1.976, 14.445], [7.894, 8.54, 20.013], [9.472, 9.677, 20.298], [7.93, 7.537, 23.521], [0.935, 6.291, 21.94], [4.43, 3.762, 22.152], [6.18, 4.873, 22.425], [4.428, 7.54, 23.527], [1.803, -0.233, 19.146], [6.18, -0.371, 22.434], [0.93, 3.761, 22.151], [9.68, 0.991, 23.914], [5.661, 6.788, 18.467], [2.679, 0.996, 23.921], [4.43, 2.292, 23.545], [6.18, 0.993, 23.912], [1.059, 7.69, 17.432], [10.206, 3.831, 18.497], [10.253, 3.987, 16.335], [2.68, 8.688, 23.958], [2.68, 3.441, 23.964], [9.224, 4.517, 20.182], [3.872, 1.506, 19.087], [9.676, 3.437, 23.963], [0.933, 9.015, 22.142], [4.422, 1.043, 21.958], [2.582, 0.764, 16.864], [2.678, 6.246, 23.905], [5.088, 3.904, 18.043], [7.928, 1.039, 21.956], [7.372, 9.313, 18.191], [6.305, 9.739, 20.356], [6.2, 1.989, 20.024], [6.259, 4.52, 20.289], [7.075, 5.41, 18.652], [0.194, 6.796, 15.898], [4.418, 6.291, 21.941], [6.159, 0.445, 18.693], [0.932, 7.538, 23.526], [6.182, 8.684, 23.953], [2.68, -0.366, 22.439], [7.93, 9.011, 22.135], [10.175, 9.088, 17.667], [2.602, 8.361, 16.408], [4.428, 9.016, 22.142], [1.697, 2.485, 16.289], [0.93, 2.292, 23.546], [4.485, 7.761, 17.21], [9.681, 6.241, 23.893], [10.33, 0.336, 18.829], [9.68, 4.872, 22.425], [2.68, 4.878, 22.43], [4.608, 3.207, 19.934], [2.887, 6.776, 18.292], [6.183, 3.438, 23.964], [10.63, 1.786, 17.433], [4.355, 9.705, 18.134], [6.178, 6.244, 23.892], [0.932, 1.043, 21.959], [7.93, 2.29, 23.542], [10.086, 2.199, 19.83], [8.148, 3.657, 18.168], [9.679, 8.682, 23.951], [6.565, 5.689, 13.643], [1.671, 3.099, 12.894], [9.681, -0.372, 22.434], [8.321, 6.991, 18.738], [7.928, 6.285, 21.938], [7.879, 8.081, 16.745], [6.073, 8.421, 16.105], [4.045, 5.17, 11.34], [6.086, 3.786, 15.571], [8.383, 1.808, 16.195], [9.093, 5.454, 14.088], [7.519, 3.058, 13.25], [10.46, 5.234, 15.164], [2.576, 7.098, 14.102], [6.083, 5.542, 15.367], [1.307, 4.675, 14.224], [2.538, 4.707, 11.935], [2.238, 5.275, 18.851], [1.877, 3.766, 17.987], [0.563, 5.853, 18.62], [8.144, 1.062, 18.724], [5.976, 1.158, 11.709], [4.062, 0.132, 14.926], [7.404, 6.02, 16.447]]}, "run_times": ["melt and quench of 2 cells with the learned potential PET-MAD, 64 runs (162 atoms): 2,270 to 5,699 s each on 4 vCPUs (AMD EPYC, Intel Xeon).", "r²SCAN relaxation, 128 runs (162 atoms): 89 to 699 s each on 16 vCPUs (AMD EPYC, Intel Xeon).", "HSE06 single point, 4 runs (162 atoms): 408 to 1,136 s each on 16 vCPUs (AMD EPYC, Intel Xeon)."]}